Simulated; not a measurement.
{"formula": "AgMnCrCl6", "space_group": "P-31c", "property": "band gap", "method": {"name": "HSE06, without phonons or spin–orbit coupling", "program": "dft", "known_error": "In our tests on 44 magnetic insulators of 3d metals, HSE06 missed the measured gap, mostly an edge of absorption, by 0.7 eV on average, and was usually too wide."}, "notes": ["The least direct gap is taken within one spin.", "HSE06's band edges were sought on its k-mesh, at points where the ground state's bands lie at or near their edges, and where its own levels pointed to a narrower gap. So a place that symmetry doesn't fix is usually taken from those bands, and is only rough.", "Excitations within a partly filled d shell can absorb light far below this gap.", "Coordinates of k are in the reciprocal axes of the conventional cell.", "The remaining notes are on the crystal's structure and ground state.", "r²SCAN+U can choose the wrong magnetic order, or give one to a crystal that really has none."], "caution": "The crystal's structure or ground state is in some doubt; see the notes after the results.", "values": {"band_gap_eV": 2.8, "gap_type": "indirect", "valence_top_at": "Γ", "conduction_bottom_at": "near k = (0.4, −0.18, 0.32)", "least_direct_gap_eV": 2.88, "least_direct_gap_at": "near k = (0.49, −0.23, 0.42)", "sizes_of_the_largest_moments_within_atomic_spheres_μB": {"Mn": 4.5, "Cr": 2.79}}, "structure": {"cell": {"a": 6.308, "c": 11.823}, "sites": [["Ag", "2b", 0, 0, 0], ["Mn", "2c", "1/3", "2/3", 0.25], ["Cr", "2d", "2/3", "1/3", 0.25], ["Cl", "12i", 0.0202, 0.3669, 0.6343]], "relaxed_in": "r²SCAN+U (U = 1.7 eV on Mn and 1 eV on Cr)", "starting_structure": "a calculated one from the Alexandria database"}, "ground_state": {"method": "r²SCAN+U", "program": "dft", "energy_above_hull_meV_per_atom": 9, "band_gap_eV": 1.72, "magnetic_order": "ferromagnetic", "kind_of_order_is_decided_in_this_method": false}, "notes_on_the_results": {"notes": ["Both edges belong to the majority spin.", "The remaining notes are on the crystal's structure and ground state.", "The magnetic order is undecided, since the lowest states are too close to rank with confidence.", "The gap depends on the order: in r²SCAN+U and on the same k-points, another state, with opposed spins and no net moment, has a gap that is 0.16 eV wider."]}, "run_times": {"this_property": ["HSE06 single point with band energies (18 atoms, 32 k-points, bands at 4 k-points, spin-polarised): 48 s on 16 vCPUs (AMD EPYC)."]}}